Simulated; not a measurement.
{"material": "ZrNI on HfS₂", "family": "stacked monolayers of unlike semiconductors", "design": {"first": "HfS2", "second": "ZrNI"}, "what": "The band offsets of one monolayer on another. The barrier for an electron is the second sheet's conduction edge less the first's, and for a hole the first's valence edge less the second's. Where a sheet's two faces are of different elements, the one named last faces the other sheet. A polar sheet's free structure may be given either way up. No sheet's stability was tested. Structures are Cartesian, in Å.", "method": "Each free sheet is relaxed in r²SCAN+rVV10 within its structure type, after a rough relaxation in PBEsol. Its band edges against the vacuum are HSE06's, with r²SCAN's shift by spin–orbit coupling. A slightly strained common cell, relaxed in r²SCAN+rVV10, adds the dipole that joining makes. It stands for a twisted or incommensurate stack, on which the spacing and binding depend. The sheets' mixing of states and screening of each other are left out, as are excitons, and an alloy is one ordered cell. All is in VASP, without spin polarisation.", "check_against_measurements": {"summary": "No barrier for electrons was scored against a measurement in this family. Five between dichalcogenides of Mo, W or Pt were missed by 0.07 eV on average (Baranowski 2017, Li 2021, Catanzaro 2023, Zhao 2024, Zhang 2025). The one that was found for another sheet, from MoS₂ into BN, is converted from two measurements for holes that disagree (Xing 2020, Huberich 2026), and the calculation is 1.3 eV under their mean. The barrier for holes failed its check, mostly through doubtful measurements that it missed by up to 2.8 eV, as from WSe₂ into SnS₂ (Zribi 2019). It was 0.4 to 0.5 eV too small into BN from three dichalcogenides (Ulstrup 2019, Sushko 2020, Magorrian 2022), and 0.4 too large from MoSe₂ into PbI₂ (Xiao 2020). From WS₂ into GaS it is 0.97 eV, against 0.58 for stoichiometric GaS and 0.92 for a sulphur-poor film (Lu 2021). The least change below is a guess from those misses. No binding energy was checked.", "properties": {"barrier for electrons": {"bar": "unchecked", "least_change_taken_as_resolved": "0.6 eV"}}, "failed": {"barrier for holes": "an error in a change of 1.12 eV, against a bar of 0.35 and 1.07 for predicting no change, mostly through three doubtful measurements among nine"}}, "first": {"name": "HfS2", "formula": "HfS2", "structure_type": "octahedra, like CdI₂", "edges_against_the_facing_vacuum_eV": {"r2SCAN": {"valence": -6.692, "conduction": -5.065}, "HSE06": {"valence": -6.999, "conduction": -4.911}, "HSE06_with_spin_orbit_shift": {"valence": -6.925, "conduction": -4.918}}, "edges_in_this_cell's_zone": ["Γ", "M"], "gap_eV": 2.007, "least_direct_gap_eV": 2.883, "vacuum_rise_from_far_to_facing_side_eV": 0.0, "before_relaxing": {"symbols": ["S", "Hf", "S"], "cell": [[3.6465, 0.0, 0.0], [-1.82325, 3.157962, 0.0], [0.0, 0.0, 16.877623]], "positions": [[-0.0, 2.105308, 7.0], [0.0, 0.0, 8.438812], [1.82325, 1.052654, 9.877623]]}, "relaxed": {"symbols": ["S", "Hf", "S"], "cell": [[3.628752, 0.0, 0.0], [-1.814376, 3.142591, 0.0], [0.0, 0.0, 16.875097]], "positions": [[-0.0, 2.095061, 7.0], [-0.0, 0.0, 8.437548], [1.814376, 1.04753, 9.875097]]}}, "second": {"name": "ZrNI", "formula": "ZrNI", "structure_type": "like β-ZrNCl", "edges_against_the_facing_vacuum_eV": {"r2SCAN": {"valence": -5.432, "conduction": -4.397}, "HSE06": {"valence": -5.728, "conduction": -4.191}, "HSE06_with_spin_orbit_shift": {"valence": -5.343, "conduction": -4.175}}, "edges_in_this_cell's_zone": ["Γ", "K"], "gap_eV": 1.168, "least_direct_gap_eV": 2.398, "vacuum_rise_from_far_to_facing_side_eV": -0.0, "before_relaxing": {"symbols": ["I", "Zr", "N", "N", "Zr", "I"], "cell": [[3.62, 0.0, 0.0], [-1.81, 3.135012, 0.0], [0.0, 0.0, 21.206068]], "positions": [[1.81, 1.045004, 7.0], [0.0, 0.0, 9.303034], [-0.0, 2.090008, 9.753034], [0.0, 0.0, 11.453034], [-0.0, 2.090008, 11.903034], [1.81, 1.045004, 14.206068]]}, "relaxed": {"symbols": ["I", "Zr", "N", "N", "Zr", "I"], "cell": [[3.727446, 0.0, 0.0], [-1.863723, 3.228063, 0.0], [0.0, 0.0, 20.955264]], "positions": [[1.863723, 1.076021, 7.0], [0.0, -0.0, 9.203664], [0.0, 2.152042, 9.609057], [0.0, -0.0, 11.346207], [0.0, 2.152042, 11.7516], [1.863723, 1.076021, 13.955264]]}}, "alignment": "type II, with electrons in HfS₂ and holes in ZrNI, 0.52 eV apart", "barriers_from_first_into_second_eV": {"electron": 0.653, "hole": -1.492}, "stack": {"principal_strains": [[0.0137, 0.0137], [-0.0132, -0.0132]], "spacing_A": 3.561, "rigid_binding_meV_per_A2": 14.5, "rise_of_second_sheet_by_the_dipole_eV": -0.09, "before_relaxing": {"symbols": ["S", "Hf", "S", "S", "Hf", "S", "S", "Hf", "S", "S", "Hf", "S", "S", "Hf", "S", "S", "Hf", "S", "S", "Hf", "S", "I", "Zr", "N", "N", "Zr", "I", "I", "Zr", "N", "N", "Zr", "I", "I", "Zr", "N", "N", "Zr", "I", "I", "Zr", "N", "N", "Zr", "I", "I", "Zr", "N", "N", "Zr", "I", "I", "Zr", "N", "N", "Zr", "I", "I", "Zr", "N", "N", "Zr", "I"], "cell": [[9.73221, 0.0, 0.0], [-4.866105, 8.428342, 0.0], [0.0, 0.0, 27.367361]], "positions": [[4.170947, 0.802699, 7.0], [6.256421, 1.204049, 8.437548], [4.866105, 2.809447, 9.875097], [3.475789, 4.414846, 7.0], [5.561263, 4.816195, 8.437548], [4.170947, 6.421594, 9.875097], [0.695157, 2.006748, 7.0], [2.780631, 2.408098, 8.437548], [1.390316, 4.013496, 9.875097], [2.780631, 8.026992, 7.0], [0.0, 0.0, 8.437548], [8.341895, 1.605399, 9.875097], [-1e-06, 5.618895, 7.0], [2.085473, 6.020244, 8.437548], [0.695158, 7.625643, 9.875097], [6.951578, 3.210797, 7.0], [-0.695158, 3.612147, 8.437548], [-2.085473, 5.217545, 9.875097], [-3.47579, 6.822944, 7.0], [-1.390316, 7.224293, 8.437548], [2.085474, 0.40135, 9.875097], [0.31, 5.788895, 20.367361], [1.700316, 7.394293, 18.163697], [2.395474, 5.387545, 17.758304], [1.700316, 7.394293, 16.021154], [2.395474, 5.387545, 15.615761], [0.31, 5.788895, 13.412097], [3.090631, 3.380797, 20.367361], [4.480947, 4.986195, 18.163697], [5.176105, 2.979447, 17.758304], [4.480947, 4.986195, 16.021154], [5.176105, 2.979447, 15.615761], [3.090631, 3.380797, 13.412097], [5.871263, 0.972699, 20.367361], [7.261579, 2.578098, 18.163697], [7.956737, 0.57135, 17.758304], [7.261579, 2.578098, 16.021154], [7.956737, 0.57135, 15.615761], [5.871263, 0.972699, 13.412097], [6.566421, 4.584846, 20.367361], [-1.775474, 6.190244, 18.163697], [-1.080316, 4.183496, 17.758304], [-1.775474, 6.190244, 16.021154], [-1.080316, 4.183496, 15.615761], [6.566421, 4.584846, 13.412097], [-0.385158, 2.176748, 20.367361], [1.005158, 3.782147, 18.163697], [1.700316, 1.775398, 17.758304], [1.005158, 3.782147, 16.021154], [1.700316, 1.775398, 15.615761], [-0.385158, 2.176748, 13.412097], [-2.470632, 8.196992, 20.367361], [3.785789, 1.374049, 18.163697], [-0.385158, 7.795643, 17.758304], [3.785789, 1.374049, 16.021154], [-0.385158, 7.795643, 15.615761], [-2.470632, 8.196992, 13.412097], [3.785789, 6.992944, 20.367361], [0.31, 0.17, 18.163697], [5.871263, 6.591594, 17.758304], [0.31, 0.17, 16.021154], [5.871263, 6.591594, 15.615761], [3.785789, 6.992944, 13.412097]]}, "relaxed": {"symbols": ["S", "Hf", "S", "S", "Hf", "S", "S", "Hf", "S", "S", "Hf", "S", "S", "Hf", "S", "S", "Hf", "S", "S", "Hf", "S", "I", "Zr", "N", "N", "Zr", "I", "I", "Zr", "N", "N", "Zr", "I", "I", "Zr", "N", "N", "Zr", "I", "I", "Zr", "N", "N", "Zr", "I", "I", "Zr", "N", "N", "Zr", "I", "I", "Zr", "N", "N", "Zr", "I", "I", "Zr", "N", "N", "Zr", "I"], "cell": [[9.73221, 0.0, 0.0], [-4.866105, 8.428342, 0.0], [0.0, 0.0, 27.395842]], "positions": [[4.173694, 0.803226, 7.000697], [6.255374, 1.203998, 8.414323], [4.867268, 2.809962, 9.834262], [3.474002, 4.412041, 7.000132], [5.56211, 4.814716, 8.413658], [4.174573, 6.417368, 9.820052], [0.692344, 2.009089, 7.0], [2.78133, 2.410097, 8.414585], [1.389508, 4.014667, 9.833058], [2.77978, 8.02447, 7.000374], [-0.000705, 0.000519, 8.411689], [8.337776, 1.601708, 9.82667], [0.000687, 5.618753, 7.002336], [2.084365, 6.020016, 8.415894], [0.693838, 7.62484, 9.831995], [6.950815, 3.212664, 7.000629], [-0.694579, 3.611872, 8.416194], [-2.081141, 5.219005, 9.82826], [-3.473294, 6.823978, 7.000201], [-1.389686, 7.224132, 8.414572], [2.082187, 0.406564, 9.81997], [0.309865, 5.788876, 20.395553], [1.699588, 7.394914, 18.18217], [2.395725, 5.388579, 17.767148], [1.69902, 7.394165, 16.019047], [2.395195, 5.38777, 15.604177], [0.308516, 5.787755, 13.380726], [3.090427, 3.380626, 20.395579], [4.481721, 4.985297, 18.183583], [5.176289, 2.978538, 17.766986], [4.480737, 4.985678, 16.019627], [5.175637, 2.979592, 15.601955], [3.091699, 3.381435, 13.382613], [5.871162, 0.97287, 20.395702], [7.261613, 2.577979, 18.181751], [7.956116, 0.572082, 17.766897], [7.261923, 2.57885, 16.018005], [7.956928, 0.572267, 15.604216], [5.872032, 0.97438, 13.382768], [6.566468, 4.584913, 20.395842], [-1.775557, 6.189786, 18.182193], [-1.080039, 4.183163, 17.766574], [-1.774557, 6.189025, 16.018876], [-1.080087, 4.183219, 15.603108], [6.561324, 4.58155, 13.38766], [-0.385229, 2.176807, 20.39569], [1.005483, 3.782093, 18.181616], [1.700302, 1.774777, 17.766741], [1.005962, 3.782406, 16.018752], [1.700951, 1.774759, 15.60399], [-0.378956, 2.178941, 13.388698], [-2.470608, 8.19712, 20.395539], [3.785938, 1.374698, 18.181806], [-0.385663, 7.795941, 17.766576], [3.786443, 1.374668, 16.017766], [-0.384784, 7.795055, 15.603131], [-2.46817, 8.191044, 13.397517], [3.785659, 6.992916, 20.395708], [0.30915, 0.169827, 18.18305], [5.871458, 6.591327, 17.767442], [0.309566, 0.170427, 16.020223], [5.871275, 6.591273, 15.605112], [3.782377, 6.999182, 13.3979]]}}, "run_times": ["r²SCAN+rVV10 relaxation of a free sheet in VASP, on 9×9 k-points, 2 runs (3 to 6 atoms): 265 to 434 s each on 16 vCPUs (AMD EPYC, Intel Xeon).", "r²SCAN and HSE06 bands of a free sheet in VASP, on 18×18 k-points (3 atoms): 206 s on 16 vCPUs (Intel Xeon).", "r²SCAN bands of a free sheet with spin–orbit coupling in VASP, on 36×36 k-points (3 atoms): 525 s on 16 vCPUs (AMD EPYC).", "r²SCAN and HSE06 bands of a free sheet in VASP, on 12×12 k-points (6 atoms): 520 s on 16 vCPUs (AMD EPYC).", "r²SCAN bands of a free sheet with spin–orbit coupling in VASP, on 24×24 k-points (6 atoms): 272 s on 16 vCPUs (Intel Xeon).", "r²SCAN+rVV10 search for the stack's spacing in VASP, on 3×3 k-points (63 atoms): 6,216 s on 16 vCPUs (AMD EPYC).", "r²SCAN+rVV10 relaxation of the stack in VASP, on 3×3 k-points (63 atoms): 4,239 s on 16 vCPUs (Intel Xeon).", "r²SCAN+rVV10 energy and dipole of the stack in VASP, on 3×3 k-points (63 atoms): 2,641 s on 16 vCPUs (Intel Xeon).", "r²SCAN+rVV10 energy and dipole of the stack's lower sheet in VASP, on 3×3 k-points (21 atoms): 1,027 s on 16 vCPUs (AMD EPYC).", "r²SCAN+rVV10 energy and dipole of the stack's upper sheet in VASP, on 3×3 k-points (42 atoms): 1,362 s on 16 vCPUs (AMD EPYC)."]}